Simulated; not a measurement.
{"formula": "YPd2Al2", "space_group": "P4/nmm", "property": "electric field gradients and quadrupole couplings", "method": {"name": "r²SCAN", "program": "our DFT code", "known_error": "In our tests on 74 crystals, 83 quadrupole couplings of various elements lay typically 10% from the measured ones, and within 25% four times in five, though small ones can be far off."}, "notes": ["The gradients are for atoms at rest. Vzz is the tensor's principal value of largest size. A coupling is the size of eQVzz/h, for the isotope's tabulated quadrupole moment Q (Stone, IAEA, INDC(NDS)-0833, 2021). A site's number counts its element's sites in the structure's order."], "caution": "Some of these results are doubtful; see the notes after them.", "values": {"sites": {"Y": {"Vzz_1e21_V_per_m2": 3.07, "asymmetry": 0.0}, "Pd1": {"Vzz_1e21_V_per_m2": 2.59, "asymmetry": 0.0, "isotope": "105Pd", "quadrupole_coupling_size_MHz": 41.4, "highest_NQR_line_MHz": 12.4}, "Pd2": {"Vzz_1e21_V_per_m2": 2.88, "asymmetry": 0.0, "isotope": "105Pd", "quadrupole_coupling_size_MHz": 45.9, "highest_NQR_line_MHz": 13.8}, "Al1": {"Vzz_1e21_V_per_m2": -0.35, "asymmetry": 0.0, "Vzz_axis": "along c", "isotope": "27Al", "quadrupole_coupling_size_MHz": 1.23, "highest_NQR_line_MHz": 0.369}, "Al2": {"Vzz_1e21_V_per_m2": -0.68, "asymmetry": 0.0, "Vzz_axis": "along c (towards a neighbouring Pd)", "isotope": "27Al", "quadrupole_coupling_size_MHz": 2.4, "highest_NQR_line_MHz": 0.721}}}, "structure": {"origin_choice": 2, "cell": {"a": 4.256, "c": 10.146}, "sites": [["Y", "2c", 0.25, 0.25, 0.2488], ["Pd", "2a", 0.75, 0.25, 0], ["Pd", "2c", 0.25, 0.25, 0.6329], ["Al", "2b", 0.75, 0.25, 0.5], ["Al", "2c", 0.25, 0.25, 0.873]], "relaxed_in": "r²SCAN", "starting_structure": "a calculated one from the Alexandria database"}, "ground_state": {"method": "r²SCAN", "program": "our DFT code", "energy_above_hull_meV_per_atom": 33, "magnetic_order": "none"}, "notes_on_the_results": {"notes": ["By Löwdin's projections, Al1's p orbital along the axis of Vzz holds 0.84 electrons, and the two across it 0.75 each on average; Al2's p orbital along the axis of Vzz holds 0.78 electrons, and the two across it 0.79 each on average. These counts move charge from anions to cations, so they compare only between sites with like neighbours, and to about 0.03 electron. In our tests an imbalance of under 0.2 electron followed the gradient poorly.", "The gradient at Pd1 and Pd2 is what is left of large parts that cancel. In our repeats of gradients over 0.3 × 10²¹ V/m² that passed our other checks, our DFT code's and VASP's sizes differed by over a quarter at 3 of 36 sites of Pd and 12 of 55 of Pt.", "At Y, Pd1 and Pd2, a coarser mesh of k-points may change the gradient by up to a quarter, or by 0.04 × 10²¹ V/m² where it is small."]}, "run_times": {"this_property": ["Our DFT code, r²SCAN single point with electric field gradients (10 atoms, 2,250 k-points): 10 s on 16 vCPUs (AMD EPYC).", "Our DFT code, r²SCAN single point with electric field gradients (10 atoms, 1,024 k-points): 23 s on 4 vCPUs (AMD EPYC).", "Our DFT code, r²SCAN single point (10 atoms, 486 k-points): 22 s on 4 vCPUs (AMD EPYC).", "Together these used 5.7 vCPU-minutes."]}}